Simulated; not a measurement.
{"formula": "C10H28Co2N2O18", "space_group": "P-1", "property": "effective masses", "method": {"name": "r²SCAN+U+rVV10 without spin–orbit coupling or phonons, as the bare bands' conductivity masses, averaged over each edge's carriers at 300 K", "program": "The DFT code and BoltzTraP2 26.3.1"}, "notes": ["A carrier's mass is the harmonic mean over directions.", "The distance to the next band is the least at one k-point, among the states within 0.1 eV of the edge.", "The moments are held in their order, which a real crystal may have lost at 300 K. Another order, even of nearly the same energy, can halve or double a heavy mass.", "Values are capped at 50 mₑ. A heavier mass is only rough, and the interpolation's noise can make it far too light.", "These masses can depend strongly on the U, and with the same U two codes differed by a quarter in one of our tests. Real carriers in such a crystal may hop as small polarons, which are left out.", "Coordinates of k are in the reciprocal axes of the conventional cell.", "The remaining notes are on the crystal's structure and ground state.", "In our tests on oxides, the gap in r²SCAN with a U missed measured ones by 0.5 eV on average, and was about as often too wide as too narrow.", "r²SCAN+U+rVV10 can choose the wrong magnetic order, or give one to a crystal that really has none."], "caution": "Some of these results are doubtful; see the notes after them.", "values": {"electron_mass_mₑ": "over 50", "electron_masses_by_direction_mₑ": {"along a": "over 50", "at 5° from the normal to the ac plane": "over 50", "at 5° from the normal to the ab plane": "over 50"}, "electron_density_of_states_mass_mₑ": 22, "effective_density_of_conduction_states_at_300_K_per_cm3": 2.6e+21, "conduction_bottom_at": "zone-boundary point k = (−0.5, 0.5, 0.5)", "distance_to_the_next_conduction_band_of_its_spin_eV": 0.26, "hole_mass_mₑ": "over 50", "hole_masses_by_direction_mₑ": {"at 12° from c": "over 50", "at 15° from a": "over 50", "at 11° from the normal to the ac plane": "over 50"}, "hole_density_of_states_mass_mₑ": 24, "effective_density_of_valence_states_at_300_K_per_cm3": 2.9e+21, "valence_top_at": "zone-boundary point k = (0, 0.5, −0.5)", "distance_to_the_next_valence_band_of_its_spin_eV": 0.09}, "structure": {"cell": {"a": 7.059, "b": 8.263, "c": 8.633, "alpha": 88.79, "beta": 94.66, "gamma": 108.99}, "sites": [["N", "2i", 0.05, 0.1906, 0.1373], ["H", "2i", 0.0414, 0.0126, 0.708], ["H", "2i", 0.0381, 0.1628, 0.8995], ["H", "2i", 0.077, 0.3936, 0.6273], ["H", "2i", 0.1415, 0.4438, 0.2147], ["H", "2i", 0.1555, 0.4193, 0.0145], ["H", "2i", 0.2246, 0.067, 0.273], ["H", "2i", 0.2285, 0.0957, 0.0038], ["H", "2i", 0.2491, 0.4245, 0.7621], ["H", "2i", 0.2674, 0.8021, 0.0589], ["H", "2i", 0.2949, 0.6929, 0.3863], ["H", "2i", 0.3711, 0.0306, 0.581], ["H", "2i", 0.4078, 0.7137, 0.1505], ["H", "2i", 0.4937, 0.6913, 0.4731], ["H", "2i", 0.5042, 0.0366, 0.7366], ["Co", "2i", 0.2544, 0.7158, 0.6927], ["C", "2i", 0.0722, 0.0914, -0.0006], ["C", "2i", 0.0902, 0.1012, 0.2842], ["C", "2i", 0.1146, 0.2027, 0.4336], ["C", "2i", 0.1891, 0.3729, 0.1294], ["C", "2i", 0.4144, 0.4055, 0.1589], ["O", "2i", 0.0053, 0.7159, 0.5466], ["O", "2i", 0.1264, 0.4536, 0.7276], ["O", "2i", 0.1467, 0.805, 0.8745], ["O", "2i", 0.2463, 0.1909, 0.5347], ["O", "2i", 0.337, 0.7976, 0.1615], ["O", "2i", 0.3479, 0.6467, 0.478], ["O", "2i", 0.4304, 0.9612, 0.6488], ["O", "2i", 0.4802, 0.2819, 0.1752], ["O", "2i", 0.4813, 0.4387, 0.833]], "relaxed_in": "r²SCAN+U+rVV10 (U = 2.3 eV on Co)", "starting_structure": "a measured one from the Crystallography Open Database"}, "ground_state": {"method": "r²SCAN+U+rVV10", "program": "dft", "energy_above_hull_meV_per_atom": 164, "magnetic_order": "antiferromagnetic", "kind_of_order_is_decided_in_this_method": false}, "notes_on_the_results": {"notes": ["Electrons, whose edge lies at the zone-boundary point k = (−0.5, 0.5, 0.5): 64 mₑ along a, 6200 at 5° from the normal to the ac plane and 13000 at 5° from the normal to the ab plane, with a harmonic mean of 190. Their density-of-states mass, with all bands and valleys, is 22.2 mₑ. At the edge's own wavevector, the next band of its spin lies 0.26 eV higher. Among the states within 0.1 eV of the edge, that vertical distance is no smaller.", "The valence band comes within 0.02 eV of its top at the zone-boundary point k = (−0.5, 0.5, 0.5) too.", "Holes, whose edge lies at the zone-boundary point k = (0, 0.5, −0.5): 210 mₑ at 12° from c, 300 at 15° from a and 1200 at 11° from the normal to the ac plane, with a harmonic mean of 340. Their band comes within 0.02 eV of that edge at the zone-boundary point k = (−0.5, 0.5, 0.5), where the gap counts as direct. Their density-of-states mass, with all bands and valleys, is 24.0 mₑ. At the edge's own wavevector, the next band of its spin lies 0.13 eV lower. Among the states within 0.1 eV of the edge, that vertical distance falls to about 0.09 eV.", "The remaining notes are on the crystal's structure and ground state.", "The lowest calculated mixture of competing phases rests on the fitted energy of Co, with which that metal's compounds are usually off by 0.1 eV for each of its atoms, and seldom by over 0.3. Alloys and other metal-rich compounds of Co are left out in r²SCAN+U+rVV10, and one of them might lower the mixture.", "The magnetic order is undecided, since the lowest states are too close to rank with confidence."], "on_the_method": {"known_error": "We have no test on magnets or on bands as narrow as its electrons' and holes', whose masses depend strongly on the functional and the U, and whose real carriers often hop as small polarons."}}, "run_times": {"this_property": ["r²SCAN+U+rVV10 single point with band energies, 5 runs (60 atoms, 90 k-points, spin-polarised): from 83 s (bands at 1 k-point) to 4.6 min (bands at 320 k-points) on 16 vCPUs (AMD EPYC), summing to 13 min.", "BoltzTraP2, band interpolation and Boltzmann transport (60 atoms, 12 bands, 75 irreducible k-points): 5 s on 4 vCPUs (AMD EPYC).", "Together these used 3.6 vCPU-hours."]}}